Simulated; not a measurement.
{"formula": "Y3Rh2Sn7", "space_group": "Cmmm", "property": "Bader charges", "method": {"name": "r²SCAN, with Bader's analysis of the density", "program": "our DFT code", "known_error": "In our tests on over 100 crystals, our DFT code's and VASP's mean charges of an element differed by 0.01 e in the median, and by about 0.3 e at most, in perchlorates, where our DFT code's match a calculation with all the electrons."}, "notes": ["Sites are numbered by element in the order of the structure's list, and are given only where an element's atoms differ by 0.05 e or more.", "A Bader charge is not an oxidation state: in a salt it's usually smaller, and in an alloy it also counts how the atoms share the space.", "Our own script averages the atoms' charges, and gives any maximum of the density on a bond between two like atoms of a non-metal or metalloid to those atoms.", "Electrons between the atoms, as in an electride, count as an atom's unless the density has a maximum there.", "The values leave out spin–orbit coupling."], "structure": {"cell": {"a": 4.649, "b": 27.768, "c": 4.484}, "sites": [["Y", "2a", 0, 0, 0], ["Y", "4j", 0, 0.3184, 0.5], ["Rh", "4i", 0, 0.1302, 0], ["Sn", "2c", 0.5, 0, 0.5], ["Sn", "4i", 0, 0.2211, 0], ["Sn", "4i", 0, 0.4117, 0], ["Sn", "4j", 0, 0.0851, 0.5]], "relaxed_in": "r²SCAN", "starting_structure": "a calculated one from the Alexandria database"}, "values": {"mean_charges_e": {"Y": 1.65, "Rh": -1.21, "Sn": -0.36}, "charges_of_unlike_sites_e": {"Y1": 1.58, "Y2": 1.68, "Sn1": -0.56, "Sn2": -0.73, "Sn3": -0.17, "Sn4": -0.08}, "mean_basin_volumes_Å3": {"Y": 17.9, "Rh": 23.1, "Sn": 27.1}}, "ground_state": {"method": "r²SCAN", "program": "our DFT code", "energy_above_hull_meV_per_atom": 87, "magnetic_order": "none"}, "run_times": {"this_property": ["Our DFT code, r²SCAN single point with Bader charges (12 atoms, 324 k-points): 25 s on 16 vCPUs (Intel Xeon)."]}}